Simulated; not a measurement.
{"material": "YGe on GaN(10-10)", "family": "contacts to nitride semiconductors", "design": {"semiconductor": "GaN", "face": "(10-10)", "contact": "YGe"}, "name": "YGe on GaN(10-10)", "semiconductor": "GaN", "semiconductor_face": "(10-10)", "contact": "YGe", "contact_structure": "CrB type", "contact_space_group": "Cmcm", "spin": "none, so any magnetic order is left out", "terminating_element": null, "segregated_element": null, "method": "Periodic cells of alternating semiconductor and contact, each with two interfaces and its own orientation of the contact, which takes the strain. The learned potential PET-MAD chose each cell's endings and arrangement. Our DFT code then relaxed all but the semiconductor's middle in r²SCAN (PAW, 480 eV). A barrier joins r²SCAN's Fermi level to the bulk's HSE06 band edges through the electrostatic potential in that middle, with spin–orbit coupling in the valence edge. It and the interface energy are means of the cell's two interfaces. The interface energy is against the bulk semiconductor and the strained contact, whose strain energy is the learned potential's, at the chemical potentials given, which are in the middle of any range that is left free, and against the pure element for any added atoms. That with no reservoir has each cell at the potentials that favour it least, of those that the two crystals allow. A relaxation has settled once its forces are under 0.12 eV/Å and the next step promises under 0.03 eV, or once they are under 0.35 eV/Å and two steps have gained under 0.03 eV.", "check_against_measurements": {"summary": "This method failed its comparison with measurements on such contacts. Against published electron barriers of 13 contacts on GaN and AlN, it was 1.16 eV off (root mean square), though studies of n-type and p-type layers differ by more than that among themselves. Within one study, the difference between two contacts was 1.00 eV off, which is worse than the 0.42 eV of predicting none. AlGaN₂, BN, most compounds and interface energies are unchecked. That comparison came before the search was made to favour stoichiometric faces, and a rerun of most of its cases was still worse than predicting none. The calculated gaps of GaN and AlN are 3.15 and 5.61 eV, against a measured 3.43 (Liu et al., MRS Proceedings) and 6.02 (Physical Review B 82, 075208, 2010). So these values are this method's, and aren't known to be a real contact's.", "properties": {}}, "notes": ["with one cell, the barrier is that of the arrangement found, and another search could give a different one", "every interface is clean and at 0 K; the search lets the outer 3 to 4 Å of each crystal mix, which for a reactive metal can take up most or all of the contact, as that may be only 11 Å thick", "the search is short and can miss the lowest arrangement, and the barriers have no image lowering or band bending", "the k-mesh is shifted to leave out the zone's centre, so states at a band's very edge aren't sampled; a negative barrier means that the Fermi level lies in the band, and its size is rough", "VASP supplied the band edges' small steps from the k-mesh to the true extrema, and the spin–orbit shift", "in choosing the cells, any more or less N than a stoichiometric face has was priced at whichever end of the semiconductor's range of chemical potentials favours it least"], "electron_barrier_eV": 1.06, "hole_barrier_eV": 2.09, "hse06_band_gap_eV": 3.15, "interface_energy_J_per_m2": 0.78, "interface_energy_with_no_reservoir_J_per_m2": 0.9, "values_are": "means over the cells", "cells_without_a_result": 0, "barrier_standard_error_eV": 0.27, "barrier_standard_error_is": "from the 0.27 eV by which such a contact's cells usually scatter", "chemical_potentials_against_the_elements_eV": {"Ga": -0.65, "N": -0.65, "Y": -1.0, "Ge": -1.0}, "cells": [{"contact_face": "(001)", "contact_strains_percent": [-0.8, -3.1], "area_angstrom2": 66.2, "formula": "Ga65Ge23N65Y24", "electron_barrier_eV": 1.06, "hole_barrier_eV": 2.09, "interface_energy_J_per_m2": 0.78, "rough_electron_barriers_at_the_semiconductors_upper_and_lower_faces_from_the_field_in_its_middle_eV": [1.11, 1.01], "k_mesh": [4, 4, 1], "largest_force_eV_per_angstrom": 0.084, "relaxation_settled": true, "thickest_mixed_layer_angstrom": 0.5, "contact_atoms": 47, "contact_atoms_over_3.6_angstrom_from_the_semiconductors": 33, "structure_from_the_learned_potential": {"lattice_angstrom": [[6.377, 5.194, 0.0], [-6.377, 5.194, 0.0], [1.917, -1.033, 38.972]], "species": ["Y", "Y", "Y", "Ge", "Ge", "Ge", "Ge", "Ge", "Ge", "Y", "Y", "Y", "N", "N", "Ga", "Ga", "N", "N", "Ga", "Ga", "N", "Ga", "N", "N", "Ga", "Ga", "N", "Ga", "Ga", "N", "N", "N", "Ga", "Ga", "N", "Ga", "N", "N", "N", "N", "Ga", "Ga", "Ga", "Ga", "Ga", "N", "Ga", "N", "Ga", "N", "Ga", "N", "Ga", "N", "Ga", "N", "Ga", "N", "Ga", "N", "Ga", "N", "Ga", "N", "Ga", "N", "Ga", "N", "Ga", "N", "Ga", "N", "Ga", "N", "Ga", "N", "Ga", "N", "Ga", "N", "Ga", "N", "Ga", "N", "Ga", "N", "Ga", "N", "Ga", "N", "Ga", "N", "Ga", "N", "Ga", "N", "Ga", "N", "Ga", "N", "Ga", "N", "Ga", "N", "Ga", "N", "Ga", "N", "Ga", "Ga", "Ga", "Ga", "N", "N", "N", "N", "N", "N", "Ga", "N", "N", "Ga", "Ga", "Ga", "Ga", "Ga", "N", "Ga", "N", "Ga", "N", "N", "N", "Ga", "N", "Ga", "Ga", "N", "Ga", "N", "Y", "N", "Y", "Y", "Ga", "Ge", "Ge", "Y", "Ge", "Ge", "Ge", "Y", "Y", "Y", "Y", "Y", "Ge", "Ge", "Ge", "Y", "Y", "Y", "Ge", "Ge", "Ge", "Y", "Y", "Y", "Ge", "Ge", "Ge", "Y", "Y", "Y", "Ge", "Ge", "Ge"], "cartesian_positions_angstrom": [[-0.006, 0.98, -14.468], [-2.104, 6.175, -14.44], [2.088, 6.175, -14.435], [-4.312, 3.853, -14.353], [4.296, 3.854, -14.353], [-0.01, 3.867, -14.272], [-4.243, 5.583, -12.561], [4.232, 5.583, -12.559], [-0.007, 5.518, -12.331], [2.157, 3.269, -12.294], [-2.173, 3.27, -12.29], [-0.005, 8.5, -11.992], [1.523, 8.388, -10.167], [-1.525, 8.388, -10.166], [-4.739, 5.154, -10.112], [4.738, 5.156, -10.113], [-1.639, 3.245, -10.112], [1.636, 3.246, -10.113], [-1.536, 5.183, -10.041], [1.535, 5.184, -10.04], [-0.001, 0.633, -9.259], [-0.001, 2.591, -9.262], [-3.158, 5.833, -9.211], [3.157, 5.834, -9.21], [-3.133, 7.792, -9.216], [3.131, 7.792, -9.215], [-0.0, 5.834, -9.097], [-0.0, 7.778, -9.096], [-0.0, 10.397, -7.362], [-0.0, 3.206, -7.389], [3.204, 3.226, -7.374], [-3.205, 3.227, -7.374], [-3.183, 5.181, -7.338], [3.183, 5.181, -7.338], [-0.0, 8.444, -7.312], [0.0, 5.154, -7.275], [-4.781, 5.83, -6.454], [4.78, 5.83, -6.454], [1.6, 5.827, -6.421], [-1.6, 5.827, -6.422], [-1.598, 2.589, -6.452], [1.598, 2.589, -6.452], [-1.6, 7.786, -6.414], [1.6, 7.786, -6.414], [1.598, 5.187, -4.577], [1.594, 3.232, -4.614], [-1.597, 5.187, -4.577], [-1.595, 3.232, -4.615], [4.784, 5.198, -4.593], [-1.597, 8.437, -4.595], [-4.783, 5.198, -4.593], [1.596, 8.437, -4.595], [0.0, 2.599, -3.682], [0.0, 0.642, -3.682], [-3.188, 2.599, -3.682], [3.188, 5.836, -3.682], [3.188, 2.599, -3.682], [-3.188, 5.836, -3.682], [0.0, 7.792, -3.682], [0.0, 5.836, -3.682], [3.188, 5.196, -1.841], [3.188, 3.239, -1.841], [0.0, 5.196, -1.841], [0.0, 3.239, -1.841], [0.0, 0.002, -1.841], [0.0, 8.433, -1.841], [-3.188, 5.196, -1.841], [-3.188, 3.239, -1.841], [1.594, 2.599, -0.92], [-4.783, 5.836, -0.92], [-1.594, 2.599, -0.92], [4.783, 5.836, -0.92], [-1.594, 7.792, -0.92], [-1.594, 5.836, -0.92], [1.594, 7.792, -0.92], [1.594, 5.836, -0.92], [4.783, 5.196, 0.92], [-1.594, 8.433, 0.92], [1.594, 5.196, 0.92], [1.594, 3.239, 0.92], [-4.783, 5.196, 0.92], [1.594, 8.433, 0.92], [-1.594, 5.196, 0.92], [-1.594, 3.239, 0.92], [3.188, 2.599, 1.841], [-3.188, 5.836, 1.841], [0.0, 2.599, 1.841], [0.0, 0.642, 1.841], [0.0, 7.792, 1.841], [0.0, 5.836, 1.841], [-3.188, 2.599, 1.841], [3.188, 5.836, 1.841], [0.0, 0.002, 3.682], [0.0, 8.433, 3.682], [3.188, 5.196, 3.682], [3.188, 3.239, 3.682], [-3.188, 5.196, 3.682], [-3.188, 3.239, 3.682], [0.0, 5.196, 3.682], [0.0, 3.239, 3.682], [-1.594, 7.795, 4.59], [-1.596, 5.839, 4.595], [1.595, 2.595, 4.592], [-4.783, 5.836, 4.609], [1.595, 7.797, 4.587], [1.595, 5.84, 4.587], [-1.595, 2.597, 4.594], [4.782, 5.836, 4.607], [1.602, 5.19, 6.402], [-1.603, 5.192, 6.418], [4.784, 5.199, 6.442], [-4.782, 5.201, 6.448], [1.598, 8.442, 6.427], [-1.596, 8.437, 6.438], [-1.595, 3.236, 6.45], [1.596, 3.235, 6.451], [0.007, 5.851, 7.299], [3.171, 5.839, 7.348], [0.008, 7.813, 7.338], [-3.175, 5.832, 7.371], [-0.003, 0.633, 7.379], [-0.001, 2.58, 7.347], [-3.177, 7.785, 7.35], [3.174, 7.8, 7.353], [0.016, 5.206, 9.08], [3.135, 5.203, 9.164], [0.025, 8.433, 9.185], [-3.147, 5.206, 9.214], [-3.223, 3.243, 9.214], [-0.01, 10.392, 9.236], [3.21, 3.241, 9.223], [-0.004, 3.246, 9.226], [4.738, 5.843, 10.101], [-1.626, 2.604, 10.092], [-4.767, 5.856, 10.107], [-1.557, 7.768, 10.106], [1.605, 2.608, 10.117], [-1.528, 5.817, 10.143], [1.585, 7.744, 10.168], [1.555, 5.781, 10.2], [-0.075, 5.281, 11.963], [1.38, 8.238, 12.039], [3.928, 5.313, 12.138], [-4.433, 5.199, 12.232], [-0.518, 8.228, 12.48], [-1.956, 2.983, 12.593], [1.958, 2.99, 12.62], [1.879, 7.638, 14.203], [1.87, 4.772, 14.338], [-2.269, 4.693, 14.37], [-0.319, 9.898, 14.417], [-2.38, 7.58, 14.55], [-0.116, 2.383, 14.594], [4.0, 5.268, 16.502], [-4.468, 5.218, 16.494], [-0.188, 5.268, 16.488], [-2.342, 2.971, 16.483], [1.926, 2.922, 16.596], [-0.213, 8.165, 16.469], [-2.328, 7.547, 18.513], [1.909, 7.558, 18.506], [-0.218, 2.356, 18.521], [-2.333, 4.663, 18.475], [1.909, 4.674, 18.505], [-0.223, 9.86, 18.487], [4.036, 5.224, 20.517], [-4.464, 5.222, 20.515], [-0.214, 5.223, 20.513], [-2.338, 2.916, 20.53], [1.912, 2.913, 20.548], [-0.218, 8.113, 20.527], [-2.342, 7.52, 22.531], [1.911, 7.51, 22.501], [-0.214, 2.326, 22.532], [-2.333, 4.634, 22.502], [1.91, 4.64, 22.493], [-0.222, 9.827, 22.507]]}, "structure_relaxed_in_r2scan": {"lattice_angstrom": [[6.377, 5.194, 0.0], [-6.377, 5.194, 0.0], [1.891, -1.087, 38.911]], "species": ["Y", "Y", "Y", "Ge", "Ge", "Ge", "Ge", "Ge", "Ge", "Y", "Y", "Y", "N", "N", "Ga", "Ga", "N", "N", "Ga", "Ga", "N", "Ga", "N", "N", "Ga", "Ga", "N", "Ga", "Ga", "N", "N", "N", "Ga", "Ga", "N", "Ga", "N", "N", "N", "N", "Ga", "Ga", "Ga", "Ga", "Ga", "N", "Ga", "N", "Ga", "N", "Ga", "N", "Ga", "N", "Ga", "N", "Ga", "N", "Ga", "N", "Ga", "N", "Ga", "N", "Ga", "N", "Ga", "N", "Ga", "N", "Ga", "N", "Ga", "N", "Ga", "N", "Ga", "N", "Ga", "N", "Ga", "N", "Ga", "N", "Ga", "N", "Ga", "N", "Ga", "N", "Ga", "N", "Ga", "N", "Ga", "N", "Ga", "N", "Ga", "N", "Ga", "N", "Ga", "N", "Ga", "N", "Ga", "N", "Ga", "Ga", "Ga", "Ga", "N", "N", "N", "N", "N", "N", "Ga", "N", "N", "Ga", "Ga", "Ga", "Ga", "Ga", "N", "Ga", "N", "Ga", "N", "N", "N", "Ga", "N", "Ga", "Ga", "N", "Ga", "N", "Y", "N", "Y", "Y", "Ga", "Ge", "Ge", "Y", "Ge", "Ge", "Ge", "Y", "Y", "Y", "Y", "Y", "Ge", "Ge", "Ge", "Y", "Y", "Y", "Ge", "Ge", "Ge", "Y", "Y", "Y", "Ge", "Ge", "Ge", "Y", "Y", "Y", "Ge", "Ge", "Ge"], "cartesian_positions_angstrom": [[0.002, 1.009, -14.477], [-2.108, 6.209, -14.436], [2.09, 6.213, -14.432], [-4.311, 3.838, -14.312], [4.317, 3.856, -14.332], [-0.003, 3.892, -14.271], [-4.242, 5.604, -12.554], [4.231, 5.596, -12.556], [-0.008, 5.542, -12.311], [2.136, 3.288, -12.297], [-2.144, 3.281, -12.297], [0.004, 8.497, -12.003], [1.518, 8.404, -10.132], [-1.519, 8.402, -10.133], [-4.732, 5.166, -10.135], [4.732, 5.164, -10.136], [-1.644, 3.257, -10.1], [1.642, 3.258, -10.101], [-1.525, 5.202, -10.064], [1.523, 5.202, -10.062], [-0.001, 0.651, -9.262], [-0.001, 2.608, -9.272], [-3.152, 5.845, -9.207], [3.151, 5.845, -9.208], [-3.131, 7.801, -9.221], [3.13, 7.802, -9.22], [-0.001, 5.845, -9.081], [-0.001, 7.788, -9.092], [-0.0, 10.406, -7.386], [-0.0, 3.218, -7.376], [3.201, 3.237, -7.359], [-3.202, 3.237, -7.358], [-3.18, 5.19, -7.357], [3.18, 5.19, -7.358], [-0.0, 8.455, -7.292], [-0.0, 5.163, -7.285], [-4.781, 5.837, -6.456], [4.78, 5.837, -6.456], [1.601, 5.835, -6.415], [-1.602, 5.835, -6.415], [-1.598, 2.596, -6.458], [1.597, 2.596, -6.458], [-1.602, 7.795, -6.417], [1.601, 7.795, -6.417], [1.598, 5.188, -4.587], [1.594, 3.233, -4.606], [-1.598, 5.188, -4.587], [-1.594, 3.233, -4.606], [4.784, 5.2, -4.607], [-1.596, 8.439, -4.584], [-4.784, 5.2, -4.607], [1.596, 8.439, -4.584], [0.0, 2.599, -3.682], [0.0, 0.642, -3.682], [-3.188, 2.599, -3.682], [3.188, 5.836, -3.682], [3.188, 2.599, -3.682], [-3.188, 5.836, -3.682], [0.0, 7.792, -3.682], [0.0, 5.836, -3.682], [3.188, 5.196, -1.841], [3.188, 3.239, -1.841], [0.0, 5.196, -1.841], [0.0, 3.239, -1.841], [0.0, 0.002, -1.841], [0.0, 8.433, -1.841], [-3.188, 5.196, -1.841], [-3.188, 3.239, -1.841], [1.594, 2.599, -0.92], [-4.783, 5.836, -0.92], [-1.594, 2.599, -0.92], [4.783, 5.836, -0.92], [-1.594, 7.792, -0.92], [-1.594, 5.836, -0.92], [1.594, 7.792, -0.92], [1.594, 5.836, -0.92], [4.783, 5.196, 0.92], [-1.594, 8.433, 0.92], [1.594, 5.196, 0.92], [1.594, 3.239, 0.92], [-4.783, 5.196, 0.92], [1.594, 8.433, 0.92], [-1.594, 5.196, 0.92], [-1.594, 3.239, 0.92], [3.188, 2.599, 1.841], [-3.188, 5.836, 1.841], [0.0, 2.599, 1.841], [0.0, 0.642, 1.841], [0.0, 7.792, 1.841], [0.0, 5.836, 1.841], [-3.188, 2.599, 1.841], [3.188, 5.836, 1.841], [0.0, 0.002, 3.682], [0.0, 8.433, 3.682], [3.188, 5.196, 3.682], [3.188, 3.239, 3.682], [-3.188, 5.196, 3.682], [-3.188, 3.239, 3.682], [0.0, 5.196, 3.682], [0.0, 3.239, 3.682], [-1.595, 7.794, 4.601], [-1.595, 5.837, 4.59], [1.595, 2.594, 4.606], [-4.782, 5.836, 4.604], [1.596, 7.796, 4.596], [1.596, 5.838, 4.58], [-1.593, 2.597, 4.605], [4.784, 5.836, 4.599], [1.605, 5.189, 6.406], [-1.596, 5.193, 6.426], [4.791, 5.199, 6.445], [-4.776, 5.201, 6.456], [1.603, 8.441, 6.423], [-1.593, 8.437, 6.436], [-1.586, 3.236, 6.45], [1.602, 3.233, 6.456], [0.015, 5.847, 7.294], [3.178, 5.841, 7.33], [0.012, 7.809, 7.346], [-3.17, 5.833, 7.363], [0.003, 0.636, 7.37], [0.006, 2.58, 7.374], [-3.17, 7.782, 7.373], [3.181, 7.801, 7.36], [0.032, 5.208, 9.097], [3.147, 5.2, 9.158], [0.032, 8.435, 9.168], [-3.135, 5.211, 9.227], [-3.212, 3.248, 9.198], [-0.005, 10.389, 9.244], [3.22, 3.238, 9.227], [0.006, 3.244, 9.235], [4.739, 5.844, 10.088], [-1.627, 2.597, 10.104], [-4.758, 5.844, 10.104], [-1.539, 7.781, 10.14], [1.618, 2.598, 10.15], [-1.51, 5.827, 10.122], [1.589, 7.738, 10.149], [1.576, 5.784, 10.176], [-0.118, 5.298, 11.992], [1.369, 8.181, 12.029], [3.854, 5.297, 12.122], [-4.498, 5.158, 12.24], [-0.543, 8.24, 12.469], [-1.985, 2.989, 12.562], [1.904, 2.977, 12.619], [1.85, 7.624, 14.211], [1.809, 4.754, 14.362], [-2.337, 4.667, 14.365], [-0.379, 9.892, 14.378], [-2.413, 7.549, 14.544], [-0.159, 2.352, 14.571], [3.99, 5.245, 16.464], [-4.519, 5.208, 16.425], [-0.237, 5.257, 16.473], [-2.359, 2.94, 16.444], [1.901, 2.883, 16.567], [-0.24, 8.158, 16.458], [-2.363, 7.571, 18.467], [1.878, 7.584, 18.446], [-0.238, 2.383, 18.485], [-2.376, 4.688, 18.44], [1.878, 4.706, 18.458], [-0.256, 9.882, 18.463], [4.001, 5.221, 20.462], [-4.49, 5.215, 20.481], [-0.246, 5.223, 20.454], [-2.363, 2.922, 20.467], [1.88, 2.905, 20.509], [-0.242, 8.117, 20.478], [-2.372, 7.536, 22.481], [1.894, 7.521, 22.473], [-0.24, 2.343, 22.486], [-2.356, 4.676, 22.423], [1.88, 4.688, 22.422], [-0.258, 9.861, 22.435]]}}], "notes_on_the_results": {"notes": ["the search could add or remove atoms at the chemical potentials given, as if from a reservoir, and the interface energy includes what that gained; had the two crystals been their only source, with pure elements left over, the same cells would give 0.90 J/m², or less if those elements reacted in turn"]}, "run_times": ["structure search with the learned potential PET-MAD, 2 runs (177 to 180 atoms): 523 to 1,062 s each on 16 vCPUs (AMD EPYC, Intel Xeon).", "r²SCAN relaxation in our DFT code (177 atoms): 366 s on 16 vCPUs (AMD EPYC).", "r²SCAN single point in our DFT code (177 atoms): 1,424 s on 16 vCPUs (AMD EPYC)."]}